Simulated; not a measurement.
{"material": "amorphous Ge₈₉Ti₁₁ oxide", "nominal_atomic_percent": {"Ge": 29.67, "O": 66.67, "Ti": 3.67}, "how_its_cells_were_made": "The learned potential PET-MAD-S 1.6 cooled 6 melts of about 100 atoms (starting temperature 3200 to 3900 K) at 70 to 85 K/ps, with its pressure corrected to DFT's, to 45% of their starting temperature, and then to 300 K in a few ps. VASP, in r²SCAN+rVV10 without spin, then relaxed each glass's atoms and volume at 0 K. Springs kept the hot anions from pairing. So fast a quench leaves more disorder than a real glass has, and the composition may really crystallise or unmix.", "cell": "Number 4 of 6. One cell's values scatter about the glass's.", "atoms_in_the_cell": {"Ge": 30, "O": 68, "Ti": 4}, "structure": {"method": "A learned potential's quench, last relaxed in r²SCAN+rVV10 by our DFT code.", "cubic_cell_side_angstrom": 12.065, "positions_angstrom": {"Ge": [[1.72, 8.53, 7.59], [6.67, 0.68, 3.07], [6.92, 9.7, 3.51], [3.58, 4.83, 6.8], [7.05, 10.73, 8.91], [9.73, 6.9, 9.26], [8.38, 4.28, 8.11], [9.69, 9.45, 1.81], [4.34, 8.16, 2.56], [5.32, 10.0, 11.33], [2.96, 4.79, 9.79], [5.95, 9.23, 6.41], [11.06, 0.37, 1.99], [9.73, 4.1, 5.25], [4.82, 5.66, 2.75], [1.47, 6.8, 5.69], [11.75, 1.8, 8.63], [0.56, 11.47, 4.6], [6.34, 6.18, 6.83], [2.5, 1.8, 7.0], [0.84, 7.01, 10.19], [11.89, 2.05, 5.74], [1.44, 11.84, 0.19], [11.53, 8.37, 3.98], [7.49, 3.7, 3.07], [8.26, 8.89, 11.09], [4.32, 0.53, 1.12], [3.11, 10.99, 6.31], [1.57, 2.34, 10.74], [8.59, 1.82, 1.02]], "O": [[8.28, 2.95, 9.19], [0.67, 7.08, 4.15], [1.8, 8.2, 9.29], [11.9, 0.4, 0.46], [6.8, 8.76, 4.96], [10.35, 0.79, 8.9], [9.5, 7.77, 7.76], [3.62, 0.45, 6.97], [3.92, 9.02, 11.57], [10.04, 1.78, 2.02], [4.49, 10.03, 5.9], [2.73, 3.05, 9.63], [10.49, 5.58, 5.81], [1.3, 5.38, 9.78], [1.25, 10.14, 11.99], [3.81, 4.92, 11.31], [5.52, 10.24, 9.6], [9.59, 9.25, 0.1], [8.97, 1.44, 11.46], [2.68, 12.06, 1.41], [1.99, 0.64, 10.84], [4.96, 0.6, 2.74], [8.87, 4.46, 3.78], [1.78, 3.13, 0.23], [4.42, 2.16, 0.47], [2.28, 11.43, 4.83], [11.63, 0.3, 5.76], [7.15, 11.36, 4.0], [2.8, 7.79, 6.36], [7.35, 0.36, 9.11], [8.64, 3.58, 6.52], [8.18, 8.98, 2.55], [7.11, 2.17, 3.88], [7.79, 6.37, 5.86], [7.0, 10.35, 7.23], [8.47, 7.28, 10.43], [6.74, 9.13, 11.91], [5.77, 7.76, 7.35], [0.3, 0.32, 3.13], [5.37, 9.57, 2.68], [10.9, 2.93, 4.63], [10.02, 8.2, 4.81], [11.1, 8.5, 2.29], [5.18, 11.56, 0.02], [11.22, 7.31, 10.05], [3.71, 5.53, 8.41], [9.99, 11.1, 2.29], [9.71, 5.21, 8.79], [0.16, 9.8, 4.67], [3.67, 4.46, 2.23], [7.81, 3.36, 1.37], [1.28, 1.2, 8.16], [12.01, 2.61, 10.16], [0.36, 7.54, 6.92], [4.19, 6.93, 3.86], [5.05, 5.31, 6.0], [1.41, 7.27, 11.82], [2.76, 8.69, 2.06], [5.06, 6.9, 1.5], [2.09, 5.17, 5.9], [6.9, 5.21, 8.19], [6.25, 4.88, 3.3], [1.56, 2.2, 5.56], [1.95, 10.24, 7.42], [7.47, 0.57, 1.51], [11.36, 2.81, 7.25], [3.64, 3.11, 7.06], [8.41, 10.0, 9.75]], "Ti": [[2.32, 8.74, 0.29], [8.77, 1.32, 9.67], [9.46, 7.06, 6.09], [3.46, 3.71, 0.59]]}}, "density": {"method": "The volume that VASP's r²SCAN+rVV10 gave after the learned potential's quench.", "known_error": "It was 4% from the measured density (root mean square) in 45 oxide glasses and dense films.", "g_per_cm3": 3.27}, "thermal_conductivity": {"method": "Calculated by the harmonic theory of Allen and Feldman, in r²SCAN+rVV10 without spin, by our plane-wave PAW DFT code. That relaxed the cell's atoms again at its volume, to 0.003 eV/Å, and found its force constants by perturbation theory, at 500 eV and Γ. They were interpolated to 4×4×4 wavevectors, with the long-ranged forces of the Born charges. A mode's diffusivity sums its couplings to the others by the heat flux, and we gave that sum's delta function a Gaussian's standard deviation of 1.1 meV, which is four spacings of the lower half of the modes. The modes have Bose–Einstein statistics, and the structure is frozen at every temperature. Anharmonicity, the long free paths of sound waves, any electrons' heat and a film's interfaces are left out.", "known_error": "It usually reads low, and it failed its check on films. For about 55 bulk oxide glasses at room temperature, it gave a median 0.8 of the measured value, and 0.65 to 1.1 for eight in ten. About a quarter of those were measured as diffusivities, which we multiplied by our own heat capacities. For 19 oxide and nitride films the median was 0.8 too, but that range was 0.5 to 1.6, and it predicted the changes between one laboratory's films no better than assuming none. In–Zn and In–Ga–Zn oxides read 0.45 to 0.75, and no oxide of Hf or Zr could be checked. Other temperatures are nearly unchecked, and the cold values can be much lower still, as Si₃N₄'s was at 100 K.", "at_300_k_w_per_m_k": 0.539, "along_x_y_and_z_at_300_k_w_per_m_k": [0.544, 0.603, 0.469], "by_temperature_w_per_m_k": {"100 K": 0.352, "150 K": 0.434, "200 K": 0.483, "250 K": 0.515, "300 K": 0.539, "400 K": 0.569, "500 K": 0.587, "600 K": 0.599}}, "dielectric_response": {"method": "Perturbation theory in r²SCAN+rVV10 by our DFT code, on a shifted 2×2×2 mesh, with the ions' part from the harmonic modes at Γ. One soft mode can dominate that part in a cell.", "known_error": "These weren't themselves checked against measurements. In 356 oxide cells both constants were a median 2% above those of a method in VASP, whose static constant erred by about 25% against measured oxides. That one was 1.6 to 1.8 times too high for five of nine films with much La or Zr, and only 0.4 to 0.6 of the four highest measured constants, those of Nb₂O₅, SrTa₂O₆, LaLuO₃ and a bismuth borate.", "electronic_dielectric_constant": 2.57, "static_dielectric_constant": 5.03, "mean_born_charges_e": {"Ge": 3.27, "O": -1.66, "Ti": 3.73}}, "run_times": ["r²SCAN+rVV10 relaxation, perturbation theory with a field and Allen–Feldman sums in our DFT code (102 atoms): 836 s on 16 vCPUs (AMD EPYC)."]}